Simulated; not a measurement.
{"formula": "BaPdIn2Ge", "space_group": "I4mm", "property": "relaxed structure and formation energy", "method": {"name": "r²SCAN", "program": "dft", "known_error": "On alloys and other crystals with few anions or none in our tests, it missed measured formation enthalpies by 0.05 eV per atom and volumes by 1.5% on average. Its competing phases and elements may have used one too. Put on one zero, their energies agreed within 0.13 meV per atom in nine of ten, but about one magnetic run in fifty ended in another state."}, "notes": ["A learned potential took the relaxation's first steps, and DFT finished it. No distortion of lower symmetry was looked for, except any that an order of spins or orbitals brings, so the crystal may be unstable against one.", "The hull is built from a list of measured and predicted phases of these elements, in the same method. Most of those were relaxed by a learned potential and then loosely by DFT, which in a few left the potential's cell as it was.", "In our tests the cohesive energies of 22 transition metals missed by 0.4 eV per atom on average, and a compound carries its elements' errors in proportion.", "The states at the Fermi level are averaged over about 0.1 eV.", "Our list of phases has no other structure of this formula, so none was compared."], "structure": {"cell": {"a": 4.631, "c": 11.662}, "sites": [["Ba", "2a", 0, 0, 0], ["Pd", "2a", 0, 0, 0.373], ["In", "4b", 0, 0.5, 0.2487], ["Ge", "2a", 0, 0, 0.5907]], "relaxed_in": "r²SCAN", "before_relaxation": {"source": "a calculated one from the Open Quantum Materials Database", "space_group": "I4mm", "cell": {"a": 4.687, "c": 11.708}, "sites": [["Ba", "2a", 0, 0, 0], ["Pd", "2a", 0, 0, 0.3719], ["In", "4b", 0, 0.5, 0.248], ["Ge", "2a", 0, 0, 0.5882]]}}, "values": {"formation_energy_eV_per_atom": -0.653, "energy_above_hull_meV_per_atom": 0, "cohesive_energy_eV_per_atom": 3.62, "band_gap_eV": 0.0, "states_at_fermi_level_per_eV_per_atom": 0.39, "unenhanced_sommerfeld_coefficient_mJ_per_K2_per_mol_of_atoms": 0.93, "density_g_per_cm3": 7.25, "volume_Å3_per_atom": 25.01, "magnetic_order": "none", "dimensions_of_bonding": 3, "is_polar": true, "nearest_neighbours_Å": {"Pd–Ge": 2.54, "Pd–In": 2.73, "Ba–Ge": 3.44}, "neighbours": {"Ba": "4 Ge at 3.44 Å, 4 Pd at 3.59 Å and 8 In (4 at 3.71 and 4 at 3.73 Å)", "Pd": "1 Ge at 2.54 Å, 4 In at 2.73 Å and 4 Ba at 3.59 Å", "In": "2 Pd at 2.73 Å, 2 Ge at 2.96 Å, 4 In at 3.27 Å and 4 Ba (2 at 3.71 and 2 at 3.73 Å) [distorted cuboctahedron]", "Ge": "1 Pd at 2.54 Å, 4 In at 2.96 Å and 4 Ba at 3.44 Å"}, "lowest_mixture_of_other_formulas": [{"formula": "BaPd2In5", "space_group": "Immm", "share_of_atoms": 0.64, "formation_energy_eV_per_atom": -0.594, "structure_is_from": "Alexandria"}, {"formula": "Ba2PdGe3", "space_group": "Fmmm", "share_of_atoms": 0.24, "formation_energy_eV_per_atom": -0.736, "structure_is_from": "Alexandria"}, {"formula": "BaGe2", "space_group": "Pnma", "share_of_atoms": 0.12, "formation_energy_eV_per_atom": -0.631, "structure_is_from": "the Materials Project"}], "energy_above_that_mixture_meV_per_atom": -20}, "notes_on_the_results": {"notes": ["The formation energy is relative to bcc Ba, fcc Pd (ferromagnetic in r²SCAN, unlike the real metal; the moments lower it by about 10 meV per atom), tetragonal In and diamond Ge.", "The relaxed crystal is itself among the listed phases, one from OQMD.", "No moments survive from a start with parallel spins."]}, "run_times": {"relaxation_and_ground_state": ["The learned potential PET-MAD, first guess at the structure, which DFT may not use (5 atoms): 13 s on 4 vCPUs (Intel Xeon).", "r²SCAN single point, 4 runs (5 atoms): from 8 s (243 k-points, light settings) to 15 s (864 k-points) on 4 vCPUs (AMD EPYC), summing to 44 s.", "r²SCAN relaxation (5 atoms, 288 k-points, 5 steps): 22 s on 4 vCPUs (AMD EPYC).", "r²SCAN relaxation (5 atoms, 864 k-points, 4 steps): 17 s on 16 vCPUs (AMD EPYC).", "r²SCAN single point with band energies (5 atoms, 400 k-points, bands at 153 k-points): 47 s on 4 vCPUs (AMD EPYC).", "Together these used 13 vCPU-minutes."]}}